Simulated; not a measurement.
{"formula": "Na4DyPu3S8", "space_group": "R-3m", "property": "magnetic ground state among collinear orders", "method": {"name": "r²SCAN", "program": "our DFT code", "known_error": "On compounds of Ce, Yb and the actinides in our tests, it told rightly whether a magnet has a net moment or is an antiferromagnet in 29 of 41, and gave moments to 30 of 43 that have no magnetic order."}, "notes": ["The moments are spins alone, and a site's is that within a sphere whose radius is about 0.4 of its atom's shortest bond.", "A label such as S1 counts that element's sites, in the structure's order.", "The values with spin–orbit coupling rest on a further run, with no atom moved and the spins started along c. All the others leave it out. That run, and the one without it on the same k-points, are VASP's in r²SCAN, since our DFT code can't add it with our PAW files that hold 4f electrons in the core. VASP's hold them there too. A small change in an actinide's spin doesn't show that the coupling matters little.", "Dy is calculated as trivalent, with its 4f electrons held in the core, so their moment and levels are left out. Its PAW file is pslibrary's, regenerated with an added f projector that was set by agreement with VASP.", "A partly filled 5f shell has several states in r²SCAN, and a calculation can end in one that is up to 0.1 eV per atom above the lowest, with another gap and another ranking of the magnetic orders.", "The moments on plutonium are the spins alone, without the orbital moment, which opposes the spin and is usually as large or larger. The real moments on plutonium, and their order, may be quite different, or they may vanish. With five 5f electrons plutonium's real moment is about 1 μB at most, and with six it is zero, so a larger spin here doesn't mean a larger real moment.", "r²SCAN puts the filled 5f levels of plutonium too high and the empty ones too low, so the real gap may be much wider than r²SCAN's.", "With spin–orbit coupling a gap in r²SCAN is usually too narrow, so it needn't be nearer the real one than the gap without.", "The ground state's values with spin–orbit coupling are our DFT code's without it, plus the changes that VASP finds in r²SCAN, since our DFT code can't add it with our PAW files that hold 4f electrons in the core."], "caution": "Some of these results are doubtful; see the notes after them.", "structure": {"cell": {"a": 8.115, "c": 19.794}, "sites": [["Na", "3a", 0, 0, 0], ["Na", "9e", 0.5, 0, 0], ["Dy", "3b", 0, 0, 0.5], ["Pu", "9d", 0.5, 0, 0.5], ["S", "6c", 0, 0, 0.2441], ["S", "18h", 0.1641, 0.8359, 0.5765]], "relaxed_in": "r²SCAN", "starting_structure": "a calculated one from the Alexandria database"}, "values": {"magnetic_order_without_4f_moments": "ferromagnetic", "kind_of_order_is_decided_in_this_method": false, "net_moment_without_4f_moments_μB_per_formula_unit": 15.0, "magnetisation_without_4f_moments_T": 0.46, "site_moments_without_4f_moments_μB": {"Pu": 4.74, "S1": -0.07, "S2": -0.04}, "with_spin_orbit": {"sizes_of_spin_moments_without_4f_moments_μB": {"Pu": 4.56}, "net_spin_moment_without_4f_moments_μB_per_formula_unit": 14.54}, "without_it_on_the_same_k_points": {"sizes_of_spin_moments_without_4f_moments_μB": {"Pu": 4.72}, "net_spin_moment_without_4f_moments_μB_per_formula_unit": 15.0}, "list_of_orders": [{"order": "parallel spins", "energy_meV_per_magnetic_atom": 0}, {"order": "spins opposed in none of the Pu–Pu pairs at 4.06 Å and all at 7.00 Å", "energy_meV_per_magnetic_atom": 0.3}, {"order": "spins opposed in 1/3 of the Pu–Pu pairs at 4.06 Å and 1/3 at 7.00 Å", "energy_meV_per_magnetic_atom": 13.2}, {"order": "spins opposed in 1/3 of the Pu–Pu pairs at 4.06 Å and 1/6 at 7.00 Å", "energy_meV_per_magnetic_atom": 18.1}]}, "ground_state": {"method": "r²SCAN", "program": "our DFT code", "energy_above_hull_meV_per_atom": 0}, "notes_on_the_results": {"notes": ["By their coarse meshes of k-points, the list's energies can be several meV off.", "The magnetic order is undecided, since the lowest states are too close to rank with confidence. One of them has opposed spins and no net moment, and the values are for another.", "This is the lowest state found from eight collinear starts. The list's distances and energies, per Pu, are from rougher runs with fewer k-points, on the structure relaxed from parallel spins. With the full k-points, and relaxed only where that promised a gain, the best other state lies 0.4 meV per Pu higher. The list leaves out further states, from +22 up.", "The ground state's band edges weren't searched for again with spin–orbit coupling, so its gap with that may be too wide."]}}